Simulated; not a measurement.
{"formula": "AgZnPO4", "space_group": "P2_1/c", "property": "vacancy", "of": {"defect": "Zn vacancy", "ends_as": "Ag on Zn's site beside a vacancy of Ag", "charge": 0}, "method": {"name": "r²SCAN supercell, relaxed in a fixed cell", "program": "dft", "known_error": "In 25 pure metals the vacancy's energy was 0.3 eV from the measured one on average and up to 1.1 eV off, and five vacancies other than O's in compounds with a gap were 0.2 to 1.1 eV too low; no alloy or metallic compound was checked, and of magnetic compounds only two oxides, whose O vacancies were 0.3 and 0.9 eV too high."}, "notes": ["It is in a supercell of 112 atoms that repeats every 12.5 Å.", "In the compound the chemical potential of Zn is at most its element's, and wherever it is lower, the vacancy costs less by as much.", "Only the neutral defect was calculated, though in a crystal with a gap a charged one may cost less.", "The remaining notes are on the crystal's structure and ground state.", "r²SCAN puts Cu's and Ag's filled d levels too high, so such a compound's gap is typically 0.8 to 1.5 eV too narrow, and can close."], "caution": "Some of these results are doubtful; see the notes after them.", "values": {"formation_energy_with_its_atom_put_in_its_element_eV": 5.09, "the_same_with_no_atom_moved_eV": 6.71, "element_as": "hcp Zn (space group P6_3/mmc)", "change_of_net_moment_muB": null}, "structure": {"cell": {"a": 5.119, "b": 10.447, "c": 8.871, "beta": 124.08}, "sites": [["Ag", "4e", 0.1705, 0.1058, 0.4843], ["Zn", "4e", 0.3429, 0.6579, 0.5262], ["P", "4e", 0.3853, 0.1059, 0.2066], ["O", "4e", 0.0709, 0.1221, 0.1905], ["O", "4e", 0.3509, 0.671, 0.1155], ["O", "4e", 0.351, 0.1645, 0.0377], ["O", "4e", 0.4771, 0.5371, 0.7237]], "relaxed_in": "r²SCAN", "starting_structure": "a measured one from the Crystallography Open Database"}, "ground_state": {"method": "r²SCAN", "program": "dft", "energy_above_hull_meV_per_atom": 0, "magnetic_order": "none"}, "notes_on_the_results": {"notes": ["Relaxing moves the nearest atoms: 4 O by between 0.01 Å inwards and 0.40 Å outwards. One Ag atom moves into the empty site and leaves its own, so the defect is an antisite beside a vacancy of Ag. The distances that shorten by 0.4 Å or more, to under 3.6 Å, are 1 Ag–O from 3.57 to 2.12 Å, 1 Ag–O from 5.08 to 2.29 Å, 1 Ag–O from 4.63 to 2.38 Å, 1 Ag–O from 3.06 to 2.40 Å, 1 Ag–P from 3.43 to 2.95 Å, 1 Ag–P from 6.16 to 3.39 Å and 1 more, which may include new bonds.", "It has a moment of 1.67 μB. This cell's electrons don't divide between the spins in whole numbers, as a lone defect's would, so its moment is unsure. The crystal's gap in r²SCAN is 2.26 eV, and the vacancy leaves 1.0 empty states in it, about 0.5 eV above the valence band, and 1.0 holes in the valence band or near it.", "Many real oxides, nitrides and halides trap a hole on one or two anions beside a cation's vacancy, and a functional without exact exchange tends to spread it. So such a vacancy's empty levels may lie much deeper in the gap, and nothing here shows that it is a shallow acceptor.", "A learned potential (PET-OMat) gave DFT its first guess, and found no other low minimum by pushing the atoms around this vacancy. Four further starting structures for DFT had a new bond between two of the vacancy's anions. Those gave no clearly lower form. Also relaxed: the same site from a starting structure with bonded anions, 0.38 eV higher (its largest move is Ag's 2.11 Å and its shortest new contact is Ag–O at 2.35 Å); the same site from the undistorted crystal, 0.57 eV higher (its largest move is Ag's 0.73 Å and its shortest new contact is Ag–O at 2.25 Å).", "The remaining notes are on the crystal's structure and ground state.", "An estimate puts this formula's other structure higher. It rests on a stored DFT result in the DFT code's r²SCAN+rVV10, shifted by a fit to the scale of the DFT code's r²SCAN. Only the shift depends on a structure that a learned potential relaxed."]}, "run_times": {"this_property": ["The learned potential PET-OMat, relaxations of a supercell with a vacancy (111 atoms, 1 defect position): 3.8 min on 16 vCPUs (Intel Xeon).", "r²SCAN relaxation in a fixed cell, 13 runs (4 k-points): from 70 s (112 atoms, 6 steps) to 7.1 min (111 atoms, spin-polarised, 31 steps) on 16 vCPUs (Intel Xeon), summing to 33 min.", "r²SCAN single point, 28 runs: from 14 s (28 atoms, 64 k-points) to 5.9 min (111 atoms, 16 k-points, spin-polarised) on 16 vCPUs, summing to 33 min.", "r²SCAN single point (28 atoms, 16 k-points): 20 s on 4 vCPUs (Intel Xeon).", "Together these used 19 vCPU-hours.", "Its runs, timed or not, include those on the perfect crystal, but not any shared ones behind its element's energy."]}}